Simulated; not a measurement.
{"formula": "Rb3Li2F5", "space_group": "I4/mmm", "property": "refractive index and optical absorption", "method": {"name": "r²SCAN by independent particles, moved to HSE06's gap, without excitons, local fields, phonons or spin–orbit coupling", "program": "dft", "known_error": "In our tests on 54 crystals with direct gaps over 1.2 eV, it missed the refractive index measured below the gap by 3% on average, while Abbe numbers were about a quarter too high, and absorption near the edge was often only half the measured."}, "notes": ["The onsets rest on HSE06's gap, which is too narrow in such halides, and leave out excitons, which lower a real edge and so take back part of that error. In our tests on five, that gap lay from 1.5 eV under the measured edge of absorption to 0.3 above it.", "The remaining notes are on the crystal's structure and ground state.", "The gap of a halide in r²SCAN is typically 25 to 35% too narrow, by our tests."], "structure": {"cell": {"a": 3.912, "c": 21.05}, "sites": [["Rb", "2a", 0, 0, 0], ["Rb", "4e", 0, 0, 0.3644], ["Li", "4e", 0, 0, 0.2226], ["F", "2b", 0, 0, 0.5], ["F", "4d", 0, 0.5, 0.25], ["F", "4e", 0, 0, 0.1339]], "relaxed_in": "r²SCAN", "starting_structure": "a calculated one from the Open Quantum Materials Database"}, "values": {"refractive_index_at_long_wavelengths": 1.44, "electronic_permittivity": 2.06, "refractive_index_at_589_nm": 1.44, "birefringence_at_long_wavelengths": 0.002, "birefringence_at_589_nm": 0.002, "abbe_number": 100, "onset_of_direct_absorption_at_1_per_μm_eV": 8.44, "onset_above_band_gap_eV": 0.2, "onset_of_direct_absorption_at_10_per_μm_eV": 9.73, "direct_absorption_at_589_nm_per_μm": 0, "efficiency_of_an_ideal_solar_cell_0.5_μm_thick_by_direct_absorption_percent": 0.0}, "ground_state": {"method": "r²SCAN", "program": "dft", "energy_above_hull_meV_per_atom": 11, "magnetic_order": "none"}, "notes_on_the_results": {"notes": ["Every transition is moved up by 1.30 eV, which makes the least direct gap 8.33 eV, as in HSE06. The band gap in HSE06 is 8.23 eV, and without phonons nothing is absorbed between the two.", "The transition across r²SCAN's least direct gap, at Γ, is allowed: its Kane energy 2|p|²/m is 1.08 eV, as a mean over polarisations (1.6 across c and 0.00 along c). That is summed over the 2 transitions within about 0.03 eV of the lowest.", "Some polarisation reaches 1 per μm at 8.39 eV, and at 8.56 eV all of them do, a spread of 0.17 eV. By axis, it is first reached at 8.39 eV across c and 8.56 eV along c.", "Up to 15 eV, the mean ε₂, smoothed by 0.1 eV, has a peak of 2.0 at 13.2 eV.", "The remaining notes are on the crystal's structure and ground state.", "The crystal's relaxation began in space group Fmm2 with 10 atoms in the primitive cell, and ended within 0.03 Å of the higher symmetry of space group I4/mmm."]}, "run_times": {"this_property": ["HSE06 single point with band energies (10 atoms, 49 k-points, bands at 4 k-points): 19 s on 16 vCPUs (Intel Xeon).", "r²SCAN single point with independent-particle optics (10 atoms, 100 k-points, 50-point k-mesh for the optics, 73 bands, k·p interpolation between the k-points): 29 s on 4 vCPUs (AMD EPYC).", "r²SCAN single point with independent-particle optics (10 atoms, 100 k-points, 1 k-point for the optics, 25 empty bands): 8 s on 4 vCPUs (AMD EPYC).", "Together these used 7.5 vCPU-minutes."]}}